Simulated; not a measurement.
{"formula": "KSb5S8", "space_group": "Pc", "property": "relaxed structure and ground state", "method": {"name": "r²SCAN-L", "program": "VASP 6.6.1", "in_general": "The crystal is relaxed with density functional theory in VASP, a plane-wave PAW code, using r²SCAN-L, a meta-GGA functional that takes the density's Laplacian in place of the orbitals' kinetic energy, with spin. DFT starts from a learned potential's guess (PET-MAD or PET-OMat) where that lies near the starting structure, and from the starting structure too where the guess goes far. A few collinear magnetic orders are tried wherever a moment survives, and the relaxation keeps the starting symmetry unless such an order lowers it. All this is at 0 K, for perfectly ordered crystals, without zero-point energy, spin–orbit coupling, a Hubbard U or long-range dispersion forces. VASP gives the energies, forces and stresses, and our own optimiser moves the atoms and the cell, with the stress corrected for the finite cutoff. With moments it converges badly in VASP at these settings. In our tests on 16 small magnets a tenth of its runs failed, and only four crystals had a result after four or more hours on 16 CPUs. Four elements that it doesn't take here converged in it to energies that seem too low by over 0.1 eV per atom, and a compound could do the same.", "caveats": ["In our tests this functional took one or more elements, which it isn't run on, to energies that seem too low by over 0.1 eV per atom. A compound could do the same."]}, "values": {"volume_Å3_per_atom": 27.22, "density_g_per_cm3": 3.94, "formation_energy_eV_per_atom": -0.478, "band_gap_eV": 1.76, "least_direct_gap_eV": 1.8, "magnetic_order": "none"}, "structure": {"cell": {"a": 8.355, "b": 19.755, "c": 12.356, "beta": 131.63}, "sites": [["K", "2a", 0, 0.0517, 0], ["K", "2a", 0.0742, 0.4427, 0.2714], ["Sb", "2a", 0.0606, 0.1252, 0.7338], ["Sb", "2a", 0.2784, 0.2608, 0.257], ["Sb", "2a", 0.3006, 0.2354, 0.5682], ["Sb", "2a", 0.4437, 0.3727, 0.0581], ["Sb", "2a", 0.4903, 0.0448, 0.4667], ["Sb", "2a", 0.5009, 0.4622, 0.7212], ["Sb", "2a", 0.6959, 0.1469, 0.3112], ["Sb", "2a", 0.701, 0.2172, 0.0102], ["Sb", "2a", 0.8855, 0.2878, 0.8215], ["Sb", "2a", 0.9348, 0.3517, 0.5384], ["S", "2a", 0.0526, 0.1623, 0.2141], ["S", "2a", 0.0614, 0.3994, 0.8546], ["S", "2a", 0.0778, 0.1082, 0.545], ["S", "2a", 0.1032, 0.4612, 0.5575], ["S", "2a", 0.2568, 0.2804, 0.7329], ["S", "2a", 0.3132, 0.2303, 0.0854], ["S", "2a", 0.4125, 0.0793, 0.953], ["S", "2a", 0.4717, 0.4074, 0.2605], ["S", "2a", 0.5252, 0.3394, 0.6095], ["S", "2a", 0.5202, 0.036, 0.283], ["S", "2a", 0.5428, 0.4945, 0.0536], ["S", "2a", 0.6374, 0.1974, 0.4641], ["S", "2a", 0.6588, 0.1689, 0.8129], ["S", "2a", 0.8665, 0.3239, 0.0081], ["S", "2a", 0.8682, 0.0164, 0.6845], ["S", "2a", 0.9364, 0.298, 0.3599]], "relaxed_in": "r²SCAN-L", "starting_structure": "a calculated one from the Materials Project", "before_relaxation": {"space_group": "Pc", "cell": {"a": 8.375, "b": 19.658, "c": 12.339, "beta": 131.91}, "sites": [["K", "2a", 0, 0.0506, 0], ["K", "2a", 0.0701, 0.4425, 0.2672], ["Sb", "2a", 0.0694, 0.1277, 0.739], ["Sb", "2a", 0.2727, 0.2591, 0.261], ["Sb", "2a", 0.2852, 0.2284, 0.5671], ["Sb", "2a", 0.4382, 0.3729, 0.059], ["Sb", "2a", 0.4984, 0.0451, 0.4709], ["Sb", "2a", 0.4991, 0.4591, 0.72], ["Sb", "2a", 0.6744, 0.1516, 0.2994], ["Sb", "2a", 0.695, 0.2163, 0.0095], ["Sb", "2a", 0.8708, 0.2893, 0.8156], ["Sb", "2a", 0.9265, 0.3507, 0.5367], ["S", "2a", 0.0456, 0.1606, 0.2173], ["S", "2a", 0.0553, 0.4003, 0.8542], ["S", "2a", 0.0817, 0.1117, 0.5479], ["S", "2a", 0.1004, 0.459, 0.5546], ["S", "2a", 0.2536, 0.2793, 0.734], ["S", "2a", 0.3062, 0.2233, 0.0896], ["S", "2a", 0.4256, 0.0807, 0.9591], ["S", "2a", 0.4696, 0.4059, 0.2628], ["S", "2a", 0.5157, 0.341, 0.6089], ["S", "2a", 0.5184, 0.037, 0.2827], ["S", "2a", 0.5389, 0.4934, 0.0532], ["S", "2a", 0.6364, 0.1969, 0.4676], ["S", "2a", 0.6543, 0.1684, 0.8114], ["S", "2a", 0.8676, 0.3228, 0.0107], ["S", "2a", 0.8795, 0.0176, 0.6876], ["S", "2a", 0.9205, 0.2935, 0.3573]]}}, "notes_on_the_results": {"notes": ["Relaxed KSb₅S₈: space group Pc, 56 atoms in the primitive cell, 27.22 Å³ per atom, 3.94 g/cm³", "Neighbours: K1 has 8 S (7 at 3.17 to 3.46 and 1 at 3.90 Å) [1 more S at 4.09 Å]. K2 has 9 S at 3.30 to 3.86 Å. Sb1, Sb4, Sb7 and Sb8 have 4 S (3 at 2.42 to 2.62 and 1 at 2.98 to 3.19 Å) [SbS₄, with angles of 78 to 175°; more S from 3.39 Å]. Sb2 has 5 S (3 at 2.40 to 2.63 and 2 at 2.96 to 3.30 Å) [1 more S at 3.70 Å]. Sb3 has 5 S at 2.46 to 3.02 Å [SbS₅ square pyramid]. Sb5 and Sb10 have 4 S (3 at 2.45 to 2.53 and 1 at 3.21 to 3.26 Å) [SbS₃ trigonal pyramid; more S from 3.43 Å]. Sb6 has 4 S at 2.47 to 2.86 Å [SbS₄, all to one side, with angles of 78 to 162°]. Sb9 has 5 S (3 at 2.52 to 2.55 and 2 at 2.98 to 3.03 Å). S1, S2 and S16 have 2 Sb at 2.46 to 2.65 Å (91 to 101° apart) and 1 K at 3.23 to 3.52 Å. S3 has 3 Sb (1 at 2.45, 1 at 2.62 and 1 at 3.02 Å, the nearest two 102° apart) and 1 K at 3.20 Å. S4, S10, S11 and S15 have 2 Sb at 2.45 to 2.56 Å (95 to 116° apart) and 2 K at 3.30 to 3.48 Å. S5 has 3 Sb (1 at 2.46, 1 at 2.53 and 1 at 3.19 Å, the nearest two 94° apart). S6 has 4 Sb (1 at 2.40 and 3 at 2.98 to 3.12 Å). S7 has 2 Sb at 2.49 and 2.51 Å (120° apart) and 1 K at 3.90 Å. S8 has 4 Sb (2 at 2.45 to 2.66 and 2 at 3.21 to 3.30 Å, the nearest two 92° apart) and 1 K at 3.48 Å. S9 has 3 Sb (1 at 2.55, 1 at 2.60 and 1 at 2.86 Å) and 1 K at 3.86 Å. S12 has 4 Sb (2 at 2.46 to 2.63 and 2 at 3.16 to 3.26 Å, the nearest two 97° apart). S13 has 3 Sb (1 at 2.42, 1 at 2.79 and 1 at 2.98 Å) and 1 K at 3.17 Å. S14 has 3 Sb (1 at 2.52, 1 at 2.53 and 1 at 2.96 Å, the nearest two 98° apart) and 1 K at 3.41 Å. The shortest Sb–Sb distance is 3.64 Å and K–Sb 3.92 Å.", "DFT ends in this structure both from the starting structure and from a learned potential's guess.", "Formation energy: −0.478 eV per atom, from bcc K (space group Im-3m), rhombohedral Sb (space group R-3m) and orthorhombic S₈ (space group Fddd).", "Magnetism: no moments survive from a start with parallel spins.", "Band gap (r²SCAN-L): 1.76 eV, indirect, from a point near k = (0.19, 0.08, 0.27) to the zone-boundary point k = (0, 0.5, 0). The least direct gap is 1.80 eV, at a point near k = (0.33, 0, 0). Here k is in the reciprocal axes of the conventional cell."]}, "run_times": {"this_calculation": ["The learned potential PET-MAD, first guess at the structure, which DFT may not use (56 atoms): 15 s on 4 vCPUs (Intel Xeon).", "VASP, r²SCAN-L single point, 3 runs (56 atoms): from 27 min (4 k-points, spin-polarised, light settings) to 1.8 h (16 k-points) on 16 vCPUs, summing to 3.0 h.", "The learned potential PET-OMat, finite-difference Hessian to precondition DFT's relaxation, 3 runs (56 atoms): 29 to 36 s each on 4 vCPUs (AMD EPYC), summing to 1.7 min.", "VASP, r²SCAN-L relaxation, 3 runs (56 atoms, 4 k-points): from 35 min (3 steps) to 97 min (11 steps) on 32 vCPUs (AMD EPYC), summing to 3.1 h.", "VASP, r²SCAN-L single point with band energies (56 atoms, 8 k-points, bands at 87 k-points): 2.2 h on 32 vCPUs (AMD EPYC).", "Together these used 217 vCPU-hours."]}}